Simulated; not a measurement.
{"formula": "TbH3", "space_group": "Fm-3m", "property": "relaxed structure and formation energy", "method": {"name": "r²SCAN", "program": "our DFT code", "known_error": "On compounds of trivalent lanthanides with 4f in the core in our tests, it missed measured volumes by 1.5% and five formation enthalpies by 0.1 eV per atom on average. Its competing phases and elements may have used any of our builds. Put on one zero, their energies agreed within 0.13 meV per atom in nine of ten, but about one magnetic run in fifty ended in another state."}, "notes": ["A learned potential took the relaxation's first steps, and DFT finished it. No distortion of lower symmetry was looked for, except any that an order of spins or orbitals brings, so the crystal may be unstable against one.", "The hull is built from a list of measured and predicted phases of these elements, in the same method. Most of those were relaxed by a learned potential and then loosely by DFT, which in a few left the potential's cell as it was.", "The states at the Fermi level are averaged over about 0.1 eV.", "The formation energy leaves out zero-point energy, which matters with so much hydrogen.", "A label such as H1 counts that element's sites, in the structure's order.", "A real form can lie above another if it is made at high pressure or temperature. DFT can also misrank two forms, as r²SCAN puts rutile above anatase, and hcp Co above bcc.", "Tb is calculated as trivalent, with its 4f electrons held in the core, so their moment and levels are left out. Its PAW file is pslibrary's, regenerated with an added f projector that was set by agreement with VASP.", "Holding 4f in the core leaves false steps in formation energy from one lanthanide to the next. The energy above the hull mostly cancels these steps. A frozen 4f shell overstates the lanthanides' contraction."], "structure": {"cell": {"a": 5.179}, "sites": [["Tb", "4a", 0, 0, 0], ["H", "4b", 0.5, 0.5, 0.5], ["H", "8c", 0.25, 0.25, 0.25]], "relaxed_in": "r²SCAN", "before_relaxation": {"source": "a calculated one from the Materials Project", "space_group": "Fm-3m", "cell": {"a": 5.175}, "sites": [["Tb", "4a", 0, 0, 0], ["H", "4b", 0.5, 0.5, 0.5], ["H", "8c", 0.25, 0.25, 0.25]]}}, "values": {"formation_energy_eV_per_atom": -0.646, "energy_above_hull_meV_per_atom": 75, "band_gap_eV": 0.0, "states_at_fermi_level_per_eV_per_atom": 0.06, "unenhanced_sommerfeld_coefficient_mJ_per_K2_per_mol_of_atoms": 0.14, "density_g_per_cm3": 7.75, "volume_Å3_per_atom": 8.68, "magnetic_order_without_4f_moments": "none", "dimensions_of_bonding": 3, "is_polar": false, "nearest_neighbours_Å": {"H–H": 2.24, "Tb–H": 2.24}, "neighbours": {"Tb": "14 H (8 at 2.24 and 6 at 2.59 Å) and 12 Tb at 3.66 Å", "H1": "8 H at 2.24 Å and 6 Tb at 2.59 Å", "H2": "4 Tb at 2.24 Å"}, "lowest_mixture_of_other_formulas": [{"formula": "Tb4H11", "space_group": "I4/mmm", "share_of_atoms": 0.938, "formation_energy_eV_per_atom": -0.694, "structure_is_by_analogy": true}, {"formula": "H2", "share_of_atoms": 0.062}], "energy_above_that_mixture_meV_per_atom": 4}, "measured": ["Measured on TbH3 (hexagonal, P-3c1): density 6.81 g/cm³."], "notes_on_the_results": {"notes": ["Through its 14 H, Tb shares faces with 12 Tb, and corners with 6 Tb.", "The formation energy is relative to hcp Tb (taken without spin, though weak 5d moments would lower that metal by about 20 meV per atom in r²SCAN with 4f frozen) and H₂ molecules.", "The crystal lies 75 meV per atom above another structure of this formula, one from the Materials Project in space group P-3c1. That structure has a formation energy of −0.722 eV per atom and 9.7 Å³ per atom, and is listed with 24 atoms in its primitive cell. On its own mesh of k-points, that structure's gap is zero in r²SCAN. The Materials Project or the COD lists a sample in that space group.", "The relaxed crystal is itself among the listed phases, one from the Materials Project, and the Materials Project or the COD lists a sample in its space group.", "No moments survive from a start with parallel spins.", "It has no gap, as the valence and conduction bands overlap, by at least 0.25 eV."]}, "run_times": {"relaxation_and_ground_state": ["Our DFT code, r²SCAN single point, 3 runs (4 atoms): from 4 s (7×7×7 k-mesh, spin-polarised) to 5 s (1,024 k-points, spin-polarised, light settings) on 4 vCPUs (AMD EPYC), summing to 13 s.", "Our DFT code, r²SCAN relaxation, 2 runs (4 atoms, 5 steps): 7 s (10×10×10 k-mesh) and 11 s (18×18×18 k-mesh) on 4 vCPUs (AMD EPYC).", "Our DFT code, r²SCAN single point with band energies, 4 runs (4 atoms, 11×11×11 k-mesh): from 5 s (bands at 16 k-points) to 7 s (bands at 625 k-points) on 4 vCPUs (AMD EPYC), summing to 23 s.", "Together these used 3.6 vCPU-minutes."]}}